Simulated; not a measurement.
{"defect": "a dangling bond on C, backed by three C", "place": "0.9 Å into the diamond from interface 2, diamond(111) under SiO₂", "stack": "SiO₂ on diamond(111)", "series": ["the dangling bonds of one stack, in a stack of SiO₂ on diamond(111)"], "model": "The clean cell has 294 atoms and is 10.1 × 11.0 Å in the plane. It repeats 10 Å of diamond and 10 Å of amorphous SiO₂, with no vacuum. In the plane the diamond has r²SCAN's lattice constant (a = 3.560 Å). The film is one small, fully bonded network of about 2.2 g/cm³, which stands in for the glass. Each face has 18 C–O bonds to the film. In r²SCAN the oxide's conduction band lies under the diamond's. The cell is one of 48 networks that were annealed by switching bonds under a model of springs, with four H atoms on chosen sorts of site. The learned potential PET-MAD relaxed the lowest, and r²SCAN chose among eight for a low energy, a clean gap, a small field in the channel and a usual density. The cell was aged until 47 anneals and pushes with PET-MAD proposed nothing that r²SCAN put 0.01 eV lower. r²SCAN then relaxed its atoms and its period. A real interface has many local structures, and this is only one.", "method": "Plane-wave PAW DFT in our DFT code, with waves that fade out about a cutoff of 510 eV and end at 561, the one k-point (¼, ¼, ¼) and 0.01 eV of Gaussian smearing. The meta-GGA r²SCAN and the screened hybrid HSE06 each relaxed all the atoms, at a fixed lattice. The learned potential PET-MAD, which knows no charge, relaxed 12 starts near this site and proposed 4 forms. Rough neutral single points, and then the relaxed states' orbitals, suggested which charges could be stable with the Fermi level between about -1.6 and 5.3 eV on HSE06's scale below. No charge past ±4 was tried, nor past ±2 in a cell that differs from the clean one only by an O atom or an added H. r²SCAN relaxed the likeliest forms, and some that were built by rule, with the charge +1, 0 or −1. HSE06 relaxed the lowest of them and further starts, with the charge +1, 0 or −1. Each charge's lowest state was then solved again, in every functional, with a free spin and a search for lower electronic states. A charge counts only if it stays at the defect. Its periodic images are removed by this study's own solution of Komsa and Pasquarello's model, with a Gaussian charge and a fitted dipole between layers of calculated permittivity, lined up at the far atoms. As a check, HSE06 relaxed each state again in a cell of twice the area, without that search. A layer's band edges are calculated apart, in the same functional on a k-mesh, and lined up by the potential at its inner atoms. They are the bulk material's, and lack a thin layer's confinement, though a monolayer's are those of the lone sheet. A crystal's have r²SCAN's shift from spin–orbit coupling, which nothing else has, and a glass's lie in the tails of its bands. No energy has vibrations or temperature.", "known_errors": "Against 10 measured levels of dangling bonds at Si and SiC under SiO₂, HSE06 was 0.58 eV off on average (28% of the gap). That failed our check, as it did no better between like cases than predicting no change. On Si its +1/0 levels were on average 0.31 eV too low (28%), and its 0/−1 levels 0.13 eV too high (12%). On SiC those of a C adatom over a second-layer C, which may not be the measured centre, were 2.01 eV too high (62%). On the hollow site, which was tried afterwards, its +1/0 level was 0.43 eV too low (13%), and its 0/−1 level 0.92 eV too high (28%). Against 46 measured levels of main-group defects in bulk crystals, placed in the middle of such stacks' channels, HSE06 gave a value for 43, and was 0.13 eV off on average (7% of the gap). That missed our marks, but beat predicting no change between like cases. Against 24 measured levels of transition metals placed likewise, HSE06 was 0.18 eV off on average (13% of the gap). That passed our check. Against 9 measured levels in insulators, which are less surely assigned, HSE06 gave a value for 7, and was 0.54 eV off on average (8% of the insulator's calculated gap), mostly too low. That missed our marks, but beat predicting no change between like cases. Against 36 measured valence offsets at insulators, HSE06 was 0.73 eV off on average (36% of their size), mostly too low. That missed our marks, but beat predicting no change between like cases. HSE06's isotropic hyperfine couplings were a median of 22% from 9 measured ones. That missed our marks, but beat predicting no change between like cases. A 4×4 k-mesh moved r²SCAN's formation energies of seven defects by up to 0.03 eV (about 1%) in a stack on Si that is 12 Å wide, and a Si vacancy's by 0.18 eV (about 5%) in one of 11 Å. The search for forms had one round unless the method says two, and it can miss a lower one, above all in a glass. After one round, a harder search put some charge over 0.1 eV lower in r²SCAN in 18 of 70 random defects, by 0.55 eV on average (19% of those formation energies) and up to 1.3. After two, a third round did so in 8 of 50 others, by 0.47 eV on average (23% of those formation energies) and up to 1.0. A state with fewer than two unpaired electrons had our DFT code's light search for lower electronic states, and its standard one lowered none of 180 such states. In 139 defects, VASP's r²SCAN levels on the same structures differed by 0.02 eV on average (0.8% of the first layer's HSE06 gap).", "notes": ["It was made by taking an H atom off, so its formation energy counts from the passivated site.", "In HSE06 the conduction band of amorphous SiO₂ reaches into the gap of diamond, to 4.03 eV, so a level or a Fermi level over that lies in that band."], "conventions": "Edges, levels and orbitals count from each functional's own valence edge of diamond, where that layer comes nearest to the defect. A formation energy has the Fermi level there, and exchanges atoms with H₂ molecules. Atoms keep their numbers in the clean stack. The near atoms' places count from the defect's centre, with z across the layers. Each is at its periodic image nearest that, so a bond may cross the cell's edge. An IAO charge is an atom's charge in our DFT code's intrinsic atomic orbitals. A distortion includes any shift of whole layers against each other, which so small a cell can exaggerate.", "the_site_in_the_clean_stack_in_HSE06": {"atoms": [{"atom": "H203", "bonds_angstrom": ["C 1.083"], "iao_charge": 0.2}, {"atom": "C14", "bonds_angstrom": ["H 1.083", "C 1.525", "C 1.525", "C 1.525"], "bond_angles_degrees": [108.7, 108.8, 108.9, 110.1, 110.1, 110.3], "iao_charge": -0.16}]}, "band_edges_eV": {"HSE06": {"diamond": {"valence": 0.0, "conduction": 5.29}, "amorphous SiO₂": {"valence": -3.44, "conduction": 4.03}}, "HISS": {"diamond": {"valence": 0.0, "conduction": 6.02}, "amorphous SiO₂": {"valence": -3.7, "conduction": 4.84}}, "TASK": {"diamond": {"valence": 0.0, "conduction": 4.32}, "amorphous SiO₂": {"valence": -3.7, "conduction": 4.79}}, "r²SCAN": {"diamond": {"valence": 0.0, "conduction": 4.35}, "amorphous SiO₂": {"valence": -3.08, "conduction": 3.29}}, "G₀W₀ from HSE06, in the bulk crystal, on HSE06's scale, with no like correction to the defect's levels": {"known_error": "G₀W₀'s edges aren't shown to be better than the hybrids'. It has no vertex terms or vibrations, its gap of Si is 1.41 eV, or 26% over the 1.12 measured at room temperature, and a start from r²SCAN made seven crystals' gaps 6 to 15% narrower.", "diamond": {"valence": -0.88, "conduction": 5.21}}}, "lowest held charges as the Fermi level rises through the gap of diamond": {"HSE06": ["+1", "0", "−1"], "HISS": ["+1", "0", "−1"], "TASK": ["0", "−1"], "r²SCAN": ["0", "−1"]}, "charge_transition_levels": [{"charges": "+1/0", "eV": {"HSE06": 0.0, "HISS": 0.13, "TASK": -0.55, "r²SCAN": -0.4}, "against diamond": {"in the gap": ["HSE06", "HISS"], "under the valence edge": ["TASK", "r²SCAN"]}, "in_HSE06": {"both_charges_can_be_the_lowest": true, "mass_weighted_distortion_angstrom_root_u": 0.7, "from the edges of diamond, eV": {"over_valence": 0.0, "under_conduction": 5.29}, "from the edges of amorphous SiO₂, eV": {"over_valence": 3.45, "under_conduction": 4.02}, "at the fixed atoms of charge +1": {"vertical_level_eV": 0.46, "relaxation_energy_eV": 0.46}, "eV in a cell of twice the area": 0.0}}, {"charges": "0/−1", "eV": {"HSE06": 3.2, "HISS": 3.74, "TASK": 2.4, "r²SCAN": 2.66}, "against diamond": {"in the gap": ["HSE06", "HISS", "TASK", "r²SCAN"]}, "in_HSE06": {"both_charges_can_be_the_lowest": true, "mass_weighted_distortion_angstrom_root_u": 0.7, "from the edges of diamond, eV": {"over_valence": 3.2, "under_conduction": 2.1}, "from the edges of amorphous SiO₂, eV": {"over_valence": 6.64, "under_conduction": 0.83}, "at the fixed atoms of charge 0": {"vertical_level_eV": 3.52, "relaxation_energy_eV": 0.32}, "at the fixed atoms of charge −1": {"vertical_level_eV": 2.84, "relaxation_energy_eV": 0.36}, "eV in a cell of twice the area": 3.19}}], "U = E(q+1) + E(q−1) − 2E(q), in eV, by q": {"0": {"HSE06": 3.19, "HISS": 3.6, "TASK": 2.95, "r²SCAN": 3.06}}, "charge_states": [{"charge": "+1", "formation_energy_eV": {"HSE06": 2.22, "HISS": 2.13, "r²SCAN": 2.51}, "in_HSE06": {"net_spin_moment_mu_B": 0, "atoms": [{"atom": "C14", "bonds_angstrom": {"C29": 1.459, "C39": 1.459, "C22": 1.46}, "bond_angles_degrees": [117.7, 117.7, 117.9], "iao_charge": 0.27, "iao_charge_in_the_clean_stack": -0.16}], "largest_move_of_a_host_atom_angstrom": {"within 5 Å": 0.25, "beyond": 0.02}, "localised_orbitals": [{"eV": 0.35, "spin": "both", "filling": 0.0, "share_on_the_near_atoms": 0.82, "largest_shares": {"C14": 0.49}}], "included_correction_for_periodic_images_eV": 0.22, "near_atoms_angstrom": {"C14": [0.0, 0.0, 0.14], "C29": [-1.25, -0.72, 0.36], "C39": [0.0, 1.44, 0.36], "C22": [1.25, -0.72, 0.37], "C49": [-1.26, -0.72, 1.95], "C59": [0.0, 1.45, 1.95], "C42": [1.26, -0.72, 1.95], "C16": [-1.28, 2.16, -0.13], "C13": [-1.23, -2.19, -0.14], "C9": [1.25, 2.17, -0.19], "C12": [2.51, 0.03, -0.14], "C2": [1.25, -2.18, -0.16], "C18": [-2.51, 0.0, -0.18], "C75": [-1.26, 0.73, 2.42], "C77": [0.0, -1.46, 2.43], "C64": [1.26, 0.73, 2.43], "O237": [-1.3, 2.08, -1.51]}}, "change of HSE06's formation energy in a cell of twice the area, eV": 0.0}, {"charge": "0", "formation_energy_eV": {"HSE06": 2.23, "HISS": 2.27, "r²SCAN": 2.12}, "in_HSE06": {"net_spin_moment_mu_B": 1, "atoms": [{"atom": "C14", "bonds_angstrom": {"C39": 1.493, "C29": 1.493, "C22": 1.493}, "bond_angles_degrees": [113.7, 113.7, 113.9], "iao_charge": 0.0, "iao_charge_in_the_clean_stack": -0.16}], "largest_move_of_a_host_atom_angstrom": {"within 5 Å": 0.1, "beyond": 0.01}, "hirshfeld_spins": {"C14": 0.61}, "hyperfine_couplings_MHz": [{"atom": "C14", "isotope": "C-13", "isotropic": 224.4, "principal_values": [147.5, 147.5, 378.3]}, {"atom": "C42", "isotope": "C-13", "isotropic": 33.1, "principal_values": [27.6, 28.2, 43.4]}, {"atom": "C59", "isotope": "C-13", "isotropic": 33.0, "principal_values": [27.6, 28.2, 43.3]}, {"atom": "C22", "isotope": "C-13", "isotropic": -21.8, "principal_values": [-24.4, -23.7, -17.4]}], "localised_orbitals": [{"eV": -0.17, "spin": "up", "filling": 1.0, "share_on_the_near_atoms": 0.74, "largest_shares": {"C14": 0.44}}, {"eV": 3.3, "spin": "down", "filling": 0.0, "share_on_the_near_atoms": 0.86, "largest_shares": {"C14": 0.58}}], "included_correction_for_periodic_images_eV": 0.0, "near_atoms_angstrom": {"C14": [0.0, 0.0, 0.0], "C39": [0.0, 1.44, 0.38], "C29": [-1.25, -0.72, 0.38], "C22": [1.25, -0.72, 0.38], "C49": [-1.26, -0.73, 1.92], "C59": [0.0, 1.46, 1.92], "C42": [1.26, -0.73, 1.92], "C16": [-1.27, 2.16, -0.13], "C13": [-1.24, -2.18, -0.13], "C12": [2.51, 0.02, -0.13], "C9": [1.24, 2.17, -0.18], "C2": [1.26, -2.17, -0.15], "C18": [-2.51, 0.0, -0.17], "C75": [-1.26, 0.73, 2.42], "C77": [0.0, -1.45, 2.42], "C64": [1.26, 0.73, 2.42], "O237": [-1.3, 2.08, -1.51]}}, "change of HSE06's formation energy in a cell of twice the area, eV": 0.0}, {"charge": "−1", "formation_energy_eV": {"HSE06": 5.42, "HISS": 6.01, "r²SCAN": 4.78}, "in_HSE06": {"net_spin_moment_mu_B": 0, "atoms": [{"atom": "C14", "bonds_angstrom": {"C22": 1.496, "C39": 1.496, "C29": 1.497}, "bond_angles_degrees": [109.6, 109.7, 109.8], "iao_charge": -0.45, "iao_charge_in_the_clean_stack": -0.16}], "largest_move_of_a_host_atom_angstrom": {"within 5 Å": 0.04, "beyond": 0.02}, "localised_orbitals": [{"eV": 3.18, "spin": "both", "filling": 1.0, "share_on_the_near_atoms": 0.89, "largest_shares": {"C14": 0.6}}], "included_correction_for_periodic_images_eV": 0.26, "near_atoms_angstrom": {"C14": [0.0, 0.0, -0.13], "C29": [-1.22, -0.71, 0.37], "C39": [0.0, 1.41, 0.36], "C22": [1.23, -0.7, 0.37], "C49": [-1.26, -0.73, 1.9], "C59": [0.0, 1.46, 1.9], "C42": [1.27, -0.73, 1.91], "C16": [-1.27, 2.15, -0.13], "C13": [-1.23, -2.17, -0.13], "C12": [2.5, 0.02, -0.14], "C9": [1.24, 2.17, -0.18], "C2": [1.25, -2.16, -0.15], "C18": [-2.5, -0.01, -0.17], "C75": [-1.26, 0.73, 2.41], "C77": [0.0, -1.45, 2.41], "C64": [1.26, 0.73, 2.41], "O237": [-1.32, 2.1, -1.51]}}, "change of HSE06's formation energy in a cell of twice the area, eV": 0.0}], "agreement_of_the_functionals": {"formation_energies_of_one_sign": "3 of 3"}, "run_times": ["r²SCAN relaxation in our DFT code, 4 runs (293 to 294 atoms): 35 to 94 s each on 16 vCPUs (AMD EPYC).", "search of the defect's forms with the learned potential PET-MAD (293 atoms): 251 s on 16 vCPUs (AMD EPYC).", "r²SCAN single point with a search for lower states in our DFT code, 4 runs (293 to 294 atoms): 80 to 221 s each on 16 vCPUs (AMD EPYC, Intel Xeon).", "r²SCAN rough single points on the proposed forms in our DFT code (293 atoms): 69 s on 16 vCPUs (AMD EPYC).", "HSE06 relaxation in our DFT code (294 atoms): 226 s on 16 vCPUs (AMD EPYC).", "HSE06 single point with a search for lower states in our DFT code (294 atoms): 32 s on one H200.", "HSE06 relaxation in our DFT code, 4 runs (293 to 587 atoms): 12 to 37 s each on one H100.", "HSE06 single point with a search for lower states in our DFT code, 6 runs (293 atoms): 698 to 2,473 s each on 16 vCPUs (AMD EPYC, Intel Xeon).", "HISS single point with a search for lower states in our DFT code, 3 runs (293 atoms): 926 to 3,263 s each on 16 vCPUs (AMD EPYC, Intel Xeon).", "HISS single point with a search for lower states in our DFT code (294 atoms): 50 s on one H200.", "TASK single point with a search for lower states in our DFT code, 4 runs (293 to 294 atoms): 69 to 255 s each on 16 vCPUs (AMD EPYC, Intel Xeon).", "HSE06 relaxation in our DFT code, 3 runs (587 to 588 atoms): 439 to 711 s each on 32 vCPUs (AMD EPYC, Intel Xeon)."]}